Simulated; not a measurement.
{"formula": "BaGa2B2O7", "space_group": "Cmcm", "property": "surface energy and band edges", "of": {"face": "(1 0 0)", "termination": "half a plane of BaO, with B at 1.30 Å beneath it as cut"}, "method": {"name": "r²SCAN on a slab, with HSE06 for the band edges that are marked so", "program": "dft", "known_error": "In our tests on ten faces, ionisation energies were on average 0.4 eV off in HSE06 and 0.8 in r²SCAN, and up to 1.1 and 1.7 too low (MgO), and seven faces' affinities 0.3 and 0.4 eV off on average, and up to 0.9 and 1.2; the surface energy is untested."}, "notes": ["The band edges are the crystal's own, and leave out the face's states in the gap.", "The cut leaves half of one plane on each side, and a face that ends in a whole plane can have very different values.", "The cut breaks 11.8 Ba–O (2.73 to 2.74 Å) and 3.9 B–O (1.40 Å) bonds per nm², for the two new faces together.", "The slab is bare and stoichiometric. A learned potential (PET-OMat) chose its cut and starting positions, from which r²SCAN relaxed it, with its middle held. A reconstruction may have been missed.", "The remaining notes are on the crystal's structure and ground state.", "The gap in r²SCAN is typically 20 to 30% too narrow, by our tests."], "structure": {"cell": {"a": 11.707, "b": 8.73, "c": 5.81}, "sites": [["Ba", "4c", 0, 0.195, 0.25], ["Ga", "8g", 0.2085, 0.9191, 0.25], ["B", "8g", 0.1114, 0.6067, 0.25], ["O", "4c", 0, 0.6662, 0.25], ["O", "8e", 0.1336, 0, 0], ["O", "8g", 0.1336, 0.4531, 0.25], ["O", "8g", 0.1989, 0.7082, 0.25]], "relaxed_in": "r²SCAN", "starting_structure": "a measured one from the Crystallography Open Database", "slab": {"atoms": 72, "thickness_A": 17.6, "surface_cell": {"a": 5.81, "b": 8.73, "gamma": 90.0}}}, "values": {"surface_energy_J_per_m2": 1.08, "ionisation_energy_eV": 6.05, "electron_affinity_eV": 1.18, "ionisation_energy_hse06_eV": 6.87, "electron_affinity_hse06_eV": 0.84, "gap_at_face_eV": 4.06, "filled_surface_states_above_valence_top_eV": 0.81, "tensile_surface_stress_averaged_over_directions_N_per_m": 0.5, "outer_atoms_move_out_from_slab_middle_A": {"Ba": -0.2, "O": -0.04}}, "ground_state": {"method": "r²SCAN", "program": "dft", "energy_above_hull_meV_per_atom": 0, "magnetic_order": "none"}, "notes_on_the_results": {"notes": ["Relaxing forms new B–O bonds of 1.46 Å in place of severed ones."]}, "run_times": {"this_property": ["The learned potential PET-OMat, first guess at the structure, which DFT may not use (24 atoms): 12 s on 4 vCPUs (AMD EPYC).", "The learned potential PET-OMat, screening and relaxations of candidate slabs, 3 runs (at most 128 atoms): from 3.2 min (1 face) to 15 min (14 faces) on 16 vCPUs, summing to 26 min.", "r²SCAN relaxation in a fixed cell, 6 runs (6 k-points, cell with vacuum): from 30 s (48 atoms, 9 steps) to 2.5 min (144 atoms, 7 steps) on 16 vCPUs, summing to 7.9 min.", "r²SCAN single point (96 atoms, 8 k-points, cell with vacuum): 4 s on one H100 GPU.", "r²SCAN single point, 9 runs: from 10 s (48 atoms, 6 k-points, cell with vacuum) to 2.0 min (144 atoms, 8 k-points, cell with vacuum) on 16 vCPUs, summing to 5.8 min.", "r²SCAN single point, 2 runs (24 atoms): 10 s (54 k-points) and 21 s (60 k-points) on 4 vCPUs (Intel Xeon 6975P-C).", "r²SCAN single point with band energies, 3 runs (cell with vacuum): from 68 s (72 atoms, 12 k-points, bands at 29 k-points) to 6.7 min (144 atoms, 8 k-points, bands at 22 k-points) on 16 vCPUs (AMD EPYC), summing to 10 min.", "r²SCAN single point with band energies (24 atoms, 36 k-points, bands at 1 k-point): 10 s on 4 vCPUs (AMD EPYC).", "HSE06 single point with band energies (24 atoms, 36 k-points, bands at 1 k-point): 31 s on 16 vCPUs (AMD EPYC).", "HSE06 single point, 3 runs (cell with vacuum): from 16 min (48 atoms, 6 k-points) to 98 min (72 atoms, 4 k-points) on 16 vCPUs (AMD EPYC), summing to 2.4 h.", "Together these used 52 vCPU-hours and 4 s of an H100.", "These runs were for 3 cuts of its faces together."]}}